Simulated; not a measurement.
{"formula": "YAg3Al", "space_group": "P2_1/m", "property": "relaxed structure and formation energy", "method": {"name": "r²SCAN", "program": "dft", "known_error": "On alloys and other crystals with few anions or none in our tests, it missed measured formation enthalpies by 0.05 eV per atom and volumes by 1.5% on average. Its competing phases and elements may have used any of our builds. Put on one zero, their energies agreed within 0.13 meV per atom in nine of ten, but about one magnetic run in fifty ended in another state."}, "notes": ["The hull is built from a list of measured and predicted phases of these elements, in the same method. Most of those were relaxed by a learned potential and then loosely by DFT, which in a few left the potential's cell as it was.", "In our tests the cohesive energies of 22 transition metals missed by 0.4 eV per atom on average, and a compound carries its elements' errors in proportion.", "The states at the Fermi level are averaged over about 0.1 eV.", "A label such as Ag1 counts that element's sites, in the structure's order.", "The formation energy is relative to hcp Y (ferromagnetic in r²SCAN, unlike the real metal; the moments lower that metal by about 40 meV per Y atom), fcc Ag and fcc Al.", "Our list of phases has no other structure of this formula, so none was compared."], "values": {"formation_energy_eV_per_atom": -0.245, "energy_above_hull_meV_per_atom": 78, "cohesive_energy_eV_per_atom": 3.51, "band_gap_eV": 0.0, "states_at_fermi_level_per_eV_per_atom": 0.39, "unenhanced_sommerfeld_coefficient_mJ_per_K2_per_mol_of_atoms": 0.92, "density_g_per_cm3": 7.46, "volume_Å3_per_atom": 19.57, "magnetic_order": "none", "dimensions_of_bonding": 3, "is_polar": false, "nearest_neighbours_Å": {"Ag–Al": 2.62, "Y–Ag": 3.03}, "neighbours": {"Y": "10 Ag at 3.03 to 3.39 Å and 3 Al (1 at 3.33 and 2 at 3.47 Å)", "Ag1": "3 Al (1 at 2.62 and 2 at 2.77 Å), 4 Ag (1 at 2.73, 2 at 2.83 and 1 at 3.16 Å) and 3 Y (1 at 3.10 and 2 at 3.12 Å)", "Ag2": "3 Al (1 at 2.64 and 2 at 2.90 Å), 4 Ag (1 at 2.73, 1 at 2.86 and 2 at 2.89 Å) and 3 Y (2 at 3.03 and 1 at 3.07 Å)", "Ag3": "1 Al at 2.73 Å, 6 Ag (4 at 2.83, 1 at 2.86 and 1 at 3.16 Å) and 4 Y (3 at 3.24 and 1 at 3.39 Å)", "Al": "7 Ag at 2.62 to 2.90 Å, 2 Al at 3.29 Å and 3 Y (1 at 3.33 and 2 at 3.47 Å)"}, "shortest_distances_of_other_pairs_Å": {"Y–Y": 3.86}, "lowest_mixture_of_other_formulas": [{"formula": "Y2Ag4Al3", "space_group": "C2/m", "share_of_atoms": 0.6, "formation_energy_eV_per_atom": -0.415, "structure_is_from": "our own calculations"}, {"formula": "Y14Ag51", "space_group": "P-6", "share_of_atoms": 0.309, "formation_energy_eV_per_atom": -0.239, "structure_is_from": "the Materials Project"}, {"formula": "Ag", "share_of_atoms": 0.09}], "energy_above_that_mixture_meV_per_atom": 78}, "structure": {"cell": {"a": 6.236, "b": 4.567, "c": 7.221, "beta": 107.89}, "sites": [["Y", "2e", 0.1861, 0.25, 0.2008], ["Ag", "2e", 0.1371, 0.25, 0.7598], ["Ag", "2e", 0.4987, 0.25, 0.6219], ["Ag", "2e", 0.6407, 0.25, 0.0375], ["Al", "2e", 0.8013, 0.25, 0.4349]], "relaxed_in": "r²SCAN", "before_relaxation": {"source": "a calculated one from the Alexandria database", "space_group": "P2_1/m", "cell": {"a": 6.466, "b": 4.528, "c": 7.111, "beta": 105.06}, "sites": [["Y", "2e", 0.1889, 0.25, 0.2005], ["Ag", "2e", 0.1251, 0.25, 0.7534], ["Ag", "2e", 0.494, 0.25, 0.6271], ["Ag", "2e", 0.6436, 0.25, 0.0478], ["Al", "2e", 0.8009, 0.25, 0.4415]]}}, "notes_on_the_results": {"notes": ["DFT reaches this structure both by itself and after a learned potential has taken the relaxation's first steps. No distortion of lower symmetry was looked for, except any that an order of spins or orbitals brings, so the crystal may be unstable against one.", "No lower state came from starting with parallel or opposed spins."]}, "run_times": {"relaxation_and_ground_state": ["The learned potential PET-MAD, first guess at the structure, which DFT may not use (10 atoms): 15 s on 4 vCPUs (AMD EPYC).", "r²SCAN single point, 5 runs (10 atoms): from 15 s to 25 s (both of those: 160 k-points, light settings) on 4 vCPUs (Intel Xeon), summing to 1.7 min.", "r²SCAN single point, 9 runs: from 6 s (10 atoms, 160 k-points, spin-polarised, light settings) to 42 s (20 atoms, 105 k-points, spin-polarised, light settings) on 16 vCPUs, summing to 2.8 min.", "r²SCAN relaxation, 3 runs (10 atoms): from 7 s (72 k-points, 2 steps) to 19 s (200 k-points, 7 steps) on 16 vCPUs (Intel Xeon), summing to 38 s.", "r²SCAN single point with band energies (10 atoms, 240 k-points, bands at 335 k-points): 17 s on 16 vCPUs (Intel Xeon).", "Together these used 68 vCPU-minutes."]}}